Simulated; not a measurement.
{"formula": "KPb2Cl5", "space_group": "P2_1/c", "property": "the band gap in LAK, TASK, mTASK or HLE17, semilocal stand-ins for a hybrid", "method": {"name": "a meta-GGA made for gaps, starting from the crystal as relaxed in r²SCAN+rVV10", "program": "VASP 6.6.1", "settings": {"functional": "LAK"}, "run_in": "LAK", "in_general": "Each meta-GGA is self-consistent on the ground state's structure and magnetic order, without spin–orbit coupling. Against measured gaps, our mean signed errors for s–p semiconductors and for insulators over 4.5 eV were: TASK +0.1 and −0.5 eV, mTASK +0.4 and +0.5, LAK −0.2 and −2.4, HLE17 −0.3 and −1.7, and r²SCAN −0.6 and −2.5. All were low for oxides with empty d shells, and TASK averaged −0.7 in oxides and fluorides. VASP gives the levels, and our own scripts find the band edges. Any check in GPAW calls Libxc through a wrapper of our own for LAK and HLE17, and makes some of its PAW files afresh."}, "values": {"band_gap_in_LAK_in_eV": 4.31, "excess_of_the_least_direct_gap_over_the_band_gap_in_LAK_in_eV": 0.12}, "structure": {"cell": {"a": 8.81, "b": 7.871, "c": 12.409, "beta": 89.98}, "sites": [["K", "4e", 0.0088, 0.0513, 0.3302], ["Pb", "4e", 0.2449, 0.5689, 0.4931], ["Pb", "4e", 0.5065, 0.0124, 0.3248], ["Cl", "4e", 0.0422, 0.1786, 0.0843], ["Cl", "4e", 0.2638, 0.6891, 0.7222], ["Cl", "4e", 0.2702, 0.156, 0.8113], ["Cl", "4e", 0.2747, 0.5386, 0.9988], ["Cl", "4e", 0.4571, 0.1671, 0.0978]], "relaxed_in": "r²SCAN+rVV10", "starting_structure": "a measured one from the Crystallography Open Database"}, "notes_on_the_results": {"notes": ["Band gap in LAK, by VASP, on the structure that r²SCAN+rVV10 gave: 4.31 eV, indirect, from Γ to a point near k = (0.1, 0.36, 0.29). The least direct gap is 4.42 eV, at a point near k = (0.11, 0.25, 0.17). Here k is in the reciprocal axes of the conventional cell.", "Band gap in r²SCAN+rVV10 itself, by our DFT code in the ground state: 4.03 eV, indirect, from Γ to a point near k = (0.06, 0.39, 0.33)."]}, "run_times": {"this_calculation": ["VASP, LAK ground state and band-edge search (32 atoms, 18 k-points): 96 min on 16 vCPUs (Intel Xeon)."]}}